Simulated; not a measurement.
{"formula": "C8H8AgN3O3", "space_group": "P-1", "property": "band gap", "method": {"name": "HSE06, without phonons or spin–orbit coupling, but for the values that name the coupling", "program": "dft", "known_error": "In our tests on 80 compounds of Cu or Ag, HSE06 missed the measured gap by 0.35 eV on average, and was usually too narrow."}, "structure": {"cell": {"a": 6.691, "b": 8.008, "c": 9.38, "alpha": 70.16, "beta": 73.38, "gamma": 73.57}, "sites": [["Ag", "2i", 0.0315, 0.3492, 0.1977], ["C", "2i", 0.1851, 0.3068, 0.5006], ["C", "2i", 0.2336, 0.0723, 0.9868], ["C", "2i", 0.2343, 0.908, 0.1036], ["C", "2i", 0.3149, 0.0775, 0.8301], ["C", "2i", 0.3206, 0.3455, 0.588], ["C", "2i", 0.3178, 0.7519, 0.0572], ["C", "2i", 0.4066, 0.9196, 0.7834], ["C", "2i", 0.4039, 0.758, 0.8995], ["O", "2i", 0.0937, 0.1748, 0.568], ["O", "2i", 0.1847, 0.4084, 0.3656], ["O", "2i", 0.1986, 0.8123, 0.575], ["N", "2i", 0.1584, 0.2469, 0.9941], ["N", "2i", 0.1857, 0.3559, 0.8536], ["N", "2i", 0.2799, 0.257, 0.7528], ["H", "2i", 0.0946, 0.8225, 0.5137], ["H", "2i", 0.1661, 0.904, 0.224], ["H", "2i", 0.1773, 0.9347, 0.5829], ["H", "2i", 0.2906, 0.4907, 0.5729], ["H", "2i", 0.3153, 0.6223, 0.1447], ["H", "2i", 0.4882, 0.2985, 0.5376], ["H", "2i", 0.4741, 0.9228, 0.6632], ["H", "2i", 0.4692, 0.6324, 0.8676]], "relaxed_in": "r²SCAN+rVV10", "starting_structure": "a measured one from the Crystallography Open Database"}, "values": {"band_gap_eV": 3.81, "gap_type": "direct", "valence_top_at": "Γ", "conduction_bottom_at": "Γ", "least_direct_gap_eV": 3.81, "band_gap_with_spin_orbit_eV": 3.79}, "ground_state": {"method": "r²SCAN+rVV10", "program": "dft", "energy_above_hull_meV_per_atom": 258, "band_gap_eV": 2.79, "magnetic_order": "none"}, "notes_on_the_results": {"notes": ["The gap with spin–orbit coupling is HSE06's, less the 0.02 eV that the coupling takes from the gap in r²SCAN on this structure.", "The remaining notes are on the crystal's structure and ground state.", "Its volume ends 5% smaller than in the measured structure from which it began. The calculation leaves out thermal and zero-point expansion."]}, "run_times": {"this_property": ["HSE06 single point with band energies (46 atoms, 24 k-points, bands at 4 k-points): 33 s on 32 vCPUs (AMD EPYC).", "r²SCAN single point, 2 runs (46 atoms): 7 s (24 k-points) and 20 s (100 k-points) on 16 vCPUs (AMD EPYC).", "r²SCAN single point with band energies, 2 runs (46 atoms, 24 k-points): 8 s (bands at 7 k-points) and 24 s (bands at 92 k-points) on 16 vCPUs (AMD EPYC).", "r²SCAN+SOC single point with band energies (46 atoms, 24 k-points, with a search for the band edges over many further k-points): 28 s on 16 vCPUs (AMD EPYC).", "Together these used 41 vCPU-minutes.", "Of these, the runs added for a study of the band edges with spin–orbit coupling (methods run: r²SCAN, r²SCAN+SOC) used 23 vCPU-minutes.", "A calculation may also rest on runs that weren't added for it."]}}